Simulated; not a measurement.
{"formula": "Nb4Co2In5", "space_group": "P2/m", "property": "Bader charges", "method": {"name": "r²SCAN, with Bader's analysis of the density", "program": "our DFT code", "known_error": "In our tests on over 100 crystals, our DFT code's and VASP's mean charges of an element differed by 0.01 e in the median, and by about 0.3 e at most, in perchlorates, where our DFT code's match a calculation with all the electrons."}, "notes": ["Sites are numbered by element in the order of the structure's list, and are given only where an element's atoms differ by 0.05 e or more.", "A Bader charge is not an oxidation state: in a salt it's usually smaller, and in an alloy it also counts how the atoms share the space.", "Our own script averages the atoms' charges, and gives any maximum of the density on a bond between two like atoms of a non-metal or metalloid to those atoms.", "Electrons between the atoms, as in an electride, count as an atom's unless the density has a maximum there.", "The remaining notes are on the crystal's structure and ground state.", "r²SCAN puts the magnetic metals Cr, Fe and Co too low in energy beside many of their compounds, so one that has been made can seem unstable, most of all where that element is among its competing phases.", "r²SCAN can give a metal moments that are too large, or that the real one lacks, and can choose the wrong order."], "values": {"mean_charges_e": {"Nb": 0.75, "Co": -0.83, "In": -0.27}, "charges_of_unlike_sites_e": {"Nb1": 0.82, "Nb2": 0.68}, "mean_basin_volumes_Å3": {"Nb": 16.5, "Co": 14.1, "In": 22.1}}, "structure": {"cell": {"a": 7.535, "b": 3.021, "c": 9.043, "beta": 94.59}, "sites": [["Nb", "2m", 0.3055, 0, 0.5713], ["Nb", "2m", 0.2888, 0, 0.1645], ["Co", "2n", 0.4202, 0.5, 0.3709], ["In", "1b", 0, 0.5, 0], ["In", "2n", 0.0307, 0.5, 0.3383], ["In", "2n", 0.3608, 0.5, 0.8695]], "relaxed_in": "r²SCAN", "starting_structure": "a calculated one from the Alexandria database"}, "ground_state": {"method": "r²SCAN", "program": "our DFT code", "energy_above_hull_meV_per_atom": 65, "magnetic_order": "antiferromagnetic"}, "run_times": {"this_property": ["Our DFT code, r²SCAN single point with Bader charges (22 atoms, 240 k-points, spin-polarised): 69 s on 16 vCPUs (AMD EPYC)."]}}